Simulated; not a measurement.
{"formula": "NbCo3", "space_group": "P6_3mc", "property": "relaxed structure and ground state", "method": {"name": "vdW-DF2", "program": "VASP 6.6.1", "in_general": "The crystal is relaxed with density functional theory in VASP, a plane-wave PAW code, using vdW-DF2, a nonlocal van der Waals functional, with spin. DFT starts from a learned potential's guess (PET-MAD or PET-OMat) where that lies near the starting structure, and from the starting structure too where the guess goes far. A few collinear magnetic orders are tried wherever a moment survives, and the relaxation keeps the starting symmetry unless such an order lowers it. All this is at 0 K, for perfectly ordered crystals, without zero-point energy, spin–orbit coupling or a Hubbard U. VASP gives the energies, forces and stresses, and our own optimiser moves the atoms and the cell, with the stress corrected for the finite cutoff.", "caveats": ["This functional's exchange is a GGA's, which makes a magnetic insulator's gap far too narrow, or closes it. In our test rev-vdW-DF2 gave NiCl₂ 1.0 eV, where HSE06 gave 4.2.", "The real crystal is a Laves phase of the MgNi₂ type, with Co on a quarter of the Nb sites. This is an ordered model of it."]}, "notes": ["This functional's exchange is a GGA's, which makes a magnetic insulator's gap far too narrow, or closes it. In our test rev-vdW-DF2 gave NiCl₂ 1.0 eV, where HSE06 gave 4.2."], "structure": {"cell": {"a": 4.809, "c": 15.826}, "sites": [["Nb", "2a", 0, 0, 0], ["Nb", "2a", 0, 0, 0.19], ["Nb", "2b", "1/3", "2/3", 0.2731], ["Co", "2b", "1/3", "2/3", 0.4505], ["Co", "2b", "1/3", "2/3", 0.7249], ["Co", "2b", "1/3", "2/3", 0.9733], ["Co", "6c", 0.1648, 0.8352, 0.8512], ["Co", "6c", 0.5003, 0.4997, 0.6002]], "relaxed_in": "vdW-DF2", "starting_structure": "a calculated one from the Materials Project", "before_relaxation": {"space_group": "P6_3mc", "cell": {"a": 4.72, "c": 15.472}, "sites": [["Nb", "2a", 0, 0, 0], ["Nb", "2a", 0, 0, 0.19], ["Nb", "2b", "1/3", "2/3", 0.2693], ["Co", "2b", "1/3", "2/3", 0.4484], ["Co", "2b", "1/3", "2/3", 0.7239], ["Co", "2b", "1/3", "2/3", 0.9725], ["Co", "6c", 0.1648, 0.8352, 0.8505], ["Co", "6c", 0.4997, 0.5003, 0.5988]]}}, "values": {"volume_Å3_per_atom": 13.21, "density_g_per_cm3": 8.48, "formation_energy_eV_per_atom": -0.099, "band_gap_eV": 0.0, "magnetic_order": "ferromagnetic", "net_spin_moment_μB_per_formula_unit": 2.32, "largest_atomic_spin_moment_μB": 1.42}, "notes_on_the_results": {"notes": ["Relaxed NbCo₃: space group P6_3mc, 24 atoms in the primitive cell, 13.21 Å³ per atom, 8.48 g/cm³", "Neighbours: Nb1 has 15 Co at 2.73 to 2.89 Å and 1 Nb at 3.01 Å. Nb2 has 12 Co (6 at 2.79, 3 at 2.83 and 3 at 2.90 Å) and 4 Nb (1 at 3.01 and 3 at 3.07 Å). Nb3 has 13 Co at 2.70 to 3.07 Å and 3 Nb at 3.07 Å. Co1 has 12 Co (3 at 2.75, 3 at 2.80 and 6 at 2.87 Å) and 4 Nb (1 at 2.81 and 3 at 2.89 Å). Co2 has 6 Co (3 at 2.41 and 3 at 2.44 Å) and 6 Nb (3 at 2.83 and 3 at 2.88 Å) [icosahedron]. Co3 has 9 Co (3 at 2.39, 3 at 2.44 and 3 at 2.80 Å) and 3 Nb at 2.81 Å [icosahedron]. Co4 has 8 Co (6 at 2.38 to 2.44 and 2 at 2.87 Å) and 4 Nb (2 at 2.70, 1 at 2.73 and 1 at 2.90 Å) [icosahedron]. Co5 has 7 Co (6 at 2.40 to 2.44 and 1 at 2.75 Å) and 5 Nb (2 at 2.79, 2 at 2.88 and 1 at 3.07 Å) [icosahedron].", "Formation energy: −0.099 eV per atom, from bcc Nb (space group Im-3m) and ferromagnetic hcp Co (space group P6_3/mmc).", "Magnetism: undecided, since a search that included doubled cells couldn't be completed, and an order in one may lie lower. The results here are for the lowest order that was found without doubling the cell, which is ferromagnetic, with a net moment of 2.32 μB per formula unit (μ₀M = 0.513 T). There too, the lowest states are too close to rank with confidence. The moments within atomic spheres, whose radii are about 0.4 of each atom's shortest bond and so grow with it, are Nb1 −0.22, Nb2 −0.19, Nb3 −0.27, Co1 1.42, Co2 0.89, Co3 1.07, Co4 0.75, Co5 0.89 μB. The opposed moments on Nb are too small to count in the order's name, and over 0.5 μB they would make it ferrimagnetic.", "This is the lowest state found from 25 collinear starts (six more did not converge). On the structure relaxed from parallel spins, rougher runs with fewer k-points give the states these energies in meV per Co, by the share of pairs that are opposed: parallel, 0; all of Co2–Co5 at 2.41 Å, none of Co3–Co5 at 2.44 Å, none of Co1–Co5 at 2.75 Å, none of Co1–Co3 at 2.80 Å and all of Co1–Co2 at 4.34 Å, +3.7; none of Co2–Co5 at 2.41 Å, all of Co3–Co5 at 2.44 Å, all of Co1–Co5 at 2.75 Å, none of Co1–Co3 at 2.80 Å and all of Co1–Co2 at 4.34 Å, +12.2. With each relaxed and with the full k-points, the best other state lies 3.0 meV per Co higher. The list leaves out further states, from +18.3 up.", "Band gap (vdW-DF2): none, so it is a metal. The density of states at the Fermi level, averaged over about 0.1 eV, is 1.53 per eV per atom. Its spin polarisation is 36%, in favour of the minority spin."]}, "run_times": {"this_calculation": ["The learned potential PET-OMat, first guess at the structure, which DFT may not use (24 atoms): 7 s on 4 vCPUs (Intel Xeon).", "VASP, vdW-DF2 single point, 29 runs (24 atoms): from 5.6 min (98 k-points, light settings) to 1.7 h (98 k-points, spin-polarised, light settings) on 32 vCPUs, summing to 14 h.", "The learned potential PET-OMat, finite-difference Hessian to precondition DFT's relaxation, 3 runs (24 atoms): 9 to 13 s each on 4 vCPUs, summing to 35 s.", "VASP, vdW-DF2 relaxation, 2 runs (24 atoms, 72 k-points, spin-polarised): 54 min (5 steps) and 3.7 h (7 steps) on 32 vCPUs.", "VASP, vdW-DF2 single point, unfinished (48 atoms, 49 k-points, spin-polarised, light settings): 10 h on 32 vCPUs (Intel Xeon).", "VASP, vdW-DF2 single point, with its SCF unconverged, 11 runs (24 atoms, 98 k-points, spin-polarised, light settings): 85 min to 3.2 h each on 32 vCPUs, summing to 23 h.", "VASP, check of an input that wasn't run, unfinished, 8 runs: 2 to 4 s each on 32 vCPUs (AMD EPYC), summing to 18 s.", "VASP, vdW-DF2 relaxation, with its SCF unconverged, 3 runs (24 atoms, 72 k-points, spin-polarised): 2.1 to 2.9 h each on 32 vCPUs, summing to 7.7 h.", "VASP, vdW-DF2 single point with band energies (24 atoms, 192 k-points, bands at 63 k-points, spin-polarised): 50 min on 32 vCPUs (Intel Xeon).", "Together these used 1929 vCPU-hours."]}}